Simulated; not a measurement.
{"material": "amorphous SiO₂/largely crystalline HfO₂ with an oxide layer of 75% Ga and 25% W", "family": "dipole layers between amorphous silica and largely crystalline hafnia", "design": {"dopant": "W", "codopant": "Ga", "share": 75}, "added_cations_1e14_per_cm2": {"Ga": 5.44, "W": 1.81}, "method": "Learned potentials made this structure. NEP89 quenched the two films, and PET-MAD relaxed them, and then, with every mass set to 25 u, melted the middle of the stack at 5000 K, held it at 3200 K for 4.5 ps, cooled it to 1400 K in 9 ps and then to 100 K, and relaxed it. r²SCAN at 500 eV (PAW, Γ point, dipole correction) then relaxed it for up to 12 steps, towards 0.12 eV/Å. Atoms tagged 0 stayed where the potentials put them, and those tagged 2 moved as one body. The undoped stacks' and crystalline oxides' values were calculated beforehand in the DFT code, with the same PAW files. A threshold shift is the vacuum step of a blank, which is the same stack with a layer of HfO₂, less this stack's.", "check_against_measurements": "This method missed its check: for six elements, differences between mean shifts were 0.32 V off, where 0.25 was allowed and predicting no change gives 0.44. That supports a large change's direction, and not its size. The other quantities are unchecked. No measured shift was compared for Ga. No measured shift was compared for W.", "limits": "There is no silicon channel, gate metal or fixed charge, and the layer was put at the interface by hand. The potentials have no explicit long-range electrostatics. PET-MAD's energies favour large dipoles more than r²SCAN's do, so it probably exaggerates differences between layers. The slab's free faces can set its gap. The melt's height is fixed by an assumed volume for each oxide, which the added thickness mostly repeats.", "note": "This is one small glass. Its step scatters from glass to glass by 0.6 to 1.2 V, depending on the layer, so only the mean of many is a prediction. A state's shares are as the DFT code divides it among the atoms, and another division would give other shares.", "zero_of_the_shifts": "The blank only adds HfO₂ to HfO₂, which should shift nothing, yet its vacuum step lies 0.26 ± 0.05 V from that of the stack with no layer, for an unknown cause. So the zero of these shifts is unsure by about that much, and those from the blank were mostly more negative than the measured ones.", "threshold_shift_of_all_cells_V": {"mean": 0.185, "standard_error": 0.071, "cells": 127, "mean_from_the_stack_with_no_layer": 0.453}, "r2SCAN": {"vacuum_step_hafnia_less_silica_eV": -1.141, "slab_gap_eV": 2.724, "highest_filled_state_shares": {"Si": 0.0, "O": 0.96, "Hf": 0.04, "Ga": 0.0, "W": 0.0}, "lowest_empty_state_shares": {"Si": 0.01, "O": 0.39, "Hf": 0.05, "Ga": 0.01, "W": 0.55}, "threshold_shift_V": -0.712, "largest_force_left_eV_per_angstrom": 0.447, "dopants": {"Ga": {"effective_coordination_number": 3.81, "oxygen_bond_angstrom": 1.858, "share_of_its_oxygens_on_Si": 0.43, "share_of_its_oxygens_on_Hf": 0.52}, "W": {"effective_coordination_number": 4.68, "oxygen_bond_angstrom": 1.842, "share_of_its_oxygens_on_Si": 0.2, "share_of_its_oxygens_on_Hf": 0.6}}, "Si_O_Si_bridges": 40, "oxygens_on_one_Si": 16, "O_O_bonds": 0}, "structure_from_the_learned_potentials": {"cell_angstrom": [10.5, 10.5, 29.0], "elements": "Si Si Si O O O O O Si O O O O O O O O O Si O Si O O O Si O O O O O Si O Si O O Si Si O Si Si Si O O O Si O O O Si O O Si O Si Si O O O O O O O O Si O O O Si Si O Si Si Hf O O Hf Hf O Hf O O O O O O Hf O Hf O Hf Hf O O Hf Hf O O O O Hf O O Hf O O O O Hf Hf Hf O Hf O O O O O Hf O O O O O Hf O Hf Hf O Hf O O O Hf O Hf O O O O O Hf O O O O O O Ga O O O Ga O Ga O Ga O O Ga O O O Ga O O W W", "tags": "10100011001001011011010010101011010110001111011001101101000110010101100012212221222112122222121212221112112111221111212111212122111122222121112111111111111111111111111", "positions_angstrom": [[5.205, 6.389, 10.805], [5.356, 6.507, 5.83], [5.44, 1.813, 9.145], [4.18, 5.397, 5.668], [1.628, 4.806, 5.597], [1.114, 8.47, 7.764], [4.807, 3.026, 10.027], [6.336, 5.184, 10.853], [8.049, 5.33, 6.041], [6.78, 2.412, 8.494], [8.274, 10.429, 14.906], [6.089, 2.103, 5.977], [2.906, 4.525, 7.893], [7.626, 1.118, 17.495], [0.042, 10.028, 5.965], [8.119, 2.485, 15.238], [4.942, 7.033, 12.265], [6.75, 5.894, 5.236], [2.814, 5.625, 9.12], [4.404, 0.886, 12.32], [1.043, 8.726, 6.171], [5.484, 7.66, 9.806], [2.514, 9.02, 5.612], [9.442, 9.755, 8.298], [0.76, 1.701, 9.468], [4.476, 9.098, 7.516], [2.268, 1.185, 9.847], [7.927, 3.803, 6.55], [2.851, 2.981, 13.746], [8.487, 1.21, 6.746], [0.201, 4.657, 10.442], [6.56, 4.141, 16.98], [0.017, 8.71, 8.921], [10.456, 4.708, 12.023], [3.513, 2.834, 5.956], [7.556, 1.088, 15.796], [8.076, 9.762, 13.406], [0.571, 7.324, 5.511], [4.574, 1.642, 6.329], [4.758, 7.742, 8.35], [0.559, 0.545, 16.752], [10.204, 1.009, 10.527], [5.831, 0.62, 10.179], [6.5, 2.555, 11.882], [0.358, 5.767, 5.95], [0.704, 3.253, 9.838], [0.573, 9.128, 10.39], [5.62, 6.753, 7.412], [9.351, 6.058, 8.476], [1.41, 5.663, 9.938], [9.285, 4.971, 9.664], [4.083, 9.208, 5.935], [3.933, 5.513, 10.292], [4.071, 4.027, 13.891], [9.804, 0.37, 7.169], [9.607, 7.433, 9.236], [4.896, 7.964, 5.21], [0.142, 5.61, 7.571], [4.504, 1.344, 7.934], [6.933, 0.062, 12.584], [4.585, 4.237, 12.408], [0.369, 1.413, 7.873], [4.37, 0.25, 5.511], [5.602, 3.769, 11.247], [9.456, 5.36, 5.215], [3.639, 5.443, 14.645], [3.315, 7.041, 8.516], [0.13, 10.266, 11.492], [5.934, 0.999, 11.774], [8.207, 6.273, 7.362], [3.06, 4.377, 6.269], [7.349, 2.369, 6.958], [6.552, 7.682, 18.452], [9.936, 5.174, 23.734], [6.44, 7.981, 23.789], [8.287, 0.044, 19.296], [1.19, 9.132, 23.358], [9.938, 10.424, 23.735], [8.187, 3.882, 23.362], [4.972, 9.139, 14.534], [1.188, 7.662, 21.967], [1.187, 5.138, 21.776], [2.937, 5.175, 23.729], [0.896, 8.384, 18.853], [6.502, 1.226, 20.017], [2.938, 1.299, 22.259], [1.807, 0.688, 17.859], [8.19, 9.131, 23.362], [6.435, 2.732, 23.79], [6.437, 1.295, 22.264], [1.188, 3.882, 23.357], [8.186, 2.411, 21.976], [8.023, 6.36, 17.922], [2.939, 6.549, 22.259], [8.187, 5.287, 19.68], [4.696, 10.388, 21.777], [6.12, 9.16, 17.034], [2.939, 7.985, 23.785], [4.694, 5.139, 21.778], [4.688, 3.882, 23.36], [4.62, 3.681, 18.523], [9.911, 10.499, 17.701], [1.259, 10.192, 19.62], [8.189, 7.662, 21.973], [6.307, 9.197, 19.725], [7.861, 3.43, 19.302], [8.187, 5.135, 21.779], [2.82, 7.453, 18.268], [4.511, 7.237, 14.112], [1.188, 4.374, 16.785], [4.691, 7.663, 21.971], [9.936, 1.296, 22.262], [2.587, 6.358, 19.949], [3.005, 3.216, 16.553], [0.695, 9.948, 15.472], [6.612, 6.413, 20.102], [8.187, 10.386, 21.78], [4.636, 4.962, 16.742], [6.438, 5.172, 23.736], [9.996, 0.723, 20.126], [1.55, 3.623, 18.93], [0.557, 4.758, 15.037], [1.186, 10.388, 21.775], [6.378, 2.58, 18.369], [9.941, 7.984, 23.785], [4.74, 10.343, 19.73], [4.692, 9.132, 23.36], [1.186, 2.411, 21.968], [9.83, 7.421, 17.842], [3.202, 9.093, 19.562], [0.05, 5.484, 17.956], [9.961, 6.194, 20.158], [6.44, 6.546, 22.263], [4.689, 2.413, 21.97], [9.937, 6.547, 22.261], [6.439, 10.422, 23.738], [2.94, 10.425, 23.728], [3.552, 8.893, 16.92], [2.936, 2.735, 23.783], [4.684, 1.025, 18.052], [3.067, 2.384, 18.493], [2.91, 1.143, 20.132], [9.938, 2.734, 23.787], [8.541, 8.642, 18.86], [7.622, 8.233, 13.58], [2.49, 8.023, 14.313], [1.196, 7.451, 16.588], [2.83, 0.85, 11.518], [5.945, 0.957, 15.627], [9.272, 7.758, 15.935], [9.461, 9.867, 12.541], [7.187, 4.017, 15.211], [5.998, 6.536, 15.326], [2.402, 2.04, 15.182], [0.694, 2.01, 16.006], [7.804, 7.078, 14.952], [1.445, 0.119, 12.399], [3.324, 0.554, 15.491], [10.049, 5.311, 13.654], [10.485, 7.204, 13.725], [4.846, 6.687, 17.894], [5.323, 3.704, 14.892], [1.122, 5.233, 19.828], [2.709, 5.621, 17.215], [8.268, 5.323, 14.385], [4.739, 10.015, 16.072], [0.855, 8.158, 14.99]]}, "structure_after_r2SCAN": {"cell_angstrom": [10.5, 10.5, 29.0], "elements": "Si Si Si O O O O O Si O O O O O O O O O Si O Si O O O Si O O O O O Si O Si O O Si Si O Si Si Si O O O Si O O O Si O O Si O Si Si O O O O O O O O Si O O O Si Si O Si Si Hf O O Hf Hf O Hf O O O O O O Hf O Hf O Hf Hf O O Hf Hf O O O O Hf O O Hf O O O O Hf Hf Hf O Hf O O O O O Hf O O O O O Hf O Hf Hf O Hf O O O Hf O Hf O O O O O Hf O O O O O O Ga O O O Ga O Ga O Ga O O Ga O O O Ga O O W W", "tags": "10100011001001011011010010101011010110001111011001101101000110010101100012212221222112122222121212221112112111221111212111212122111122222121112111111111111111111111111", "positions_angstrom": [[5.23, 6.273, 10.748], [5.356, 6.507, 5.83], [5.466, 1.746, 9.129], [4.18, 5.397, 5.668], [1.628, 4.806, 5.597], [1.114, 8.47, 7.764], [4.798, 2.913, 10.033], [6.333, 5.043, 10.89], [8.049, 5.33, 6.041], [6.78, 2.412, 8.494], [8.135, 9.958, 14.734], [6.089, 2.103, 5.977], [2.906, 4.525, 7.893], [7.369, 0.588, 17.202], [0.042, 10.028, 5.965], [7.803, 2.02, 14.988], [4.893, 6.838, 12.211], [6.75, 5.894, 5.236], [2.812, 5.616, 9.105], [4.424, 0.695, 12.239], [1.043, 8.726, 6.171], [5.508, 7.578, 9.797], [2.514, 9.02, 5.612], [9.442, 9.755, 8.298], [0.796, 1.693, 9.45], [4.476, 9.098, 7.516], [2.272, 1.244, 9.98], [7.927, 3.803, 6.55], [2.709, 2.439, 13.372], [8.487, 1.21, 6.746], [0.222, 4.558, 10.307], [6.238, 3.503, 16.845], [0.017, 8.71, 8.921], [10.507, 4.237, 11.853], [3.513, 2.834, 5.956], [7.3, 0.595, 15.527], [8.045, 9.427, 13.18], [0.571, 7.324, 5.511], [4.574, 1.642, 6.329], [4.758, 7.742, 8.35], [0.244, -0.138, 16.43], [10.223, 1.062, 10.542], [5.893, 0.522, 10.092], [6.489, 2.394, 11.886], [0.358, 5.767, 5.95], [0.731, 3.276, 9.518], [0.618, 9.188, 10.359], [5.62, 6.753, 7.412], [9.351, 6.058, 8.476], [1.418, 5.644, 9.95], [9.272, 4.97, 9.654], [4.083, 9.208, 5.935], [3.967, 5.412, 10.216], [3.878, 3.552, 13.733], [9.804, 0.37, 7.169], [9.622, 7.428, 9.247], [4.896, 7.964, 5.21], [0.142, 5.61, 7.571], [4.504, 1.344, 7.934], [6.919, -0.188, 12.436], [4.489, 4.028, 12.353], [0.369, 1.413, 7.873], [4.37, 0.25, 5.511], [5.608, 3.618, 11.246], [9.456, 5.36, 5.215], [3.396, 4.876, 14.577], [3.315, 7.041, 8.516], [0.146, 10.291, 11.485], [5.934, 0.821, 11.701], [8.207, 6.273, 7.362], [3.06, 4.377, 6.269], [7.349, 2.369, 6.958], [6.27, 6.889, 18.229], [9.78, 4.326, 23.402], [6.283, 7.133, 23.458], [8.173, -0.638, 18.861], [1.034, 8.284, 23.026], [9.782, 9.576, 23.403], [8.031, 3.034, 23.031], [4.892, 8.552, 14.478], [1.032, 6.814, 21.636], [1.03, 4.29, 21.444], [2.781, 4.326, 23.398], [0.617, 7.636, 18.499], [6.306, 0.334, 19.638], [2.782, 0.451, 21.928], [1.454, -0.071, 17.572], [8.034, 8.283, 23.031], [6.279, 1.884, 23.458], [6.281, 0.447, 21.933], [1.031, 3.034, 23.026], [8.029, 1.563, 21.644], [7.762, 5.65, 17.605], [2.783, 5.7, 21.928], [8.055, 4.482, 19.301], [4.54, 9.54, 21.445], [5.661, 8.658, 17.185], [2.783, 7.136, 23.453], [4.537, 4.291, 21.446], [4.532, 3.034, 23.028], [4.257, 2.874, 18.315], [9.504, 9.888, 17.268], [1.14, 9.351, 19.367], [8.032, 6.813, 21.642], [5.963, 8.116, 19.739], [7.627, 2.619, 19.078], [8.031, 4.287, 21.448], [2.556, 6.693, 17.928], [4.354, 6.7, 14.017], [0.814, 3.565, 16.517], [4.534, 6.815, 21.64], [9.78, 0.448, 21.931], [2.391, 5.595, 19.637], [2.692, 2.451, 16.229], [0.475, 9.28, 15.193], [6.424, 5.494, 19.761], [8.031, 9.538, 21.448], [4.227, 4.111, 16.608], [6.281, 4.324, 23.405], [9.861, -0.095, 19.771], [1.212, 2.81, 18.64], [0.394, 3.966, 14.713], [1.03, 9.54, 21.444], [6.098, 1.876, 18.16], [9.785, 7.136, 23.454], [4.624, 9.457, 19.371], [4.535, 8.284, 23.029], [1.03, 1.563, 21.637], [9.551, 6.668, 17.49], [2.98, 8.289, 19.241], [-0.469, 4.639, 17.524], [9.833, 5.385, 19.818], [6.283, 5.698, 21.932], [4.532, 1.565, 21.639], [9.781, 5.699, 21.93], [6.282, 9.574, 23.407], [2.783, 9.577, 23.397], [3.209, 8.222, 16.593], [2.78, 1.886, 23.452], [4.367, 0.293, 17.716], [2.734, 1.553, 18.181], [2.74, 0.318, 19.807], [9.782, 1.886, 23.455], [8.236, 7.94, 18.473], [7.698, 7.862, 13.193], [2.301, 7.425, 14.041], [0.972, 6.647, 16.255], [2.775, 1.086, 11.714], [5.708, 0.331, 15.388], [9.089, 7.171, 15.628], [9.462, 9.706, 12.416], [6.922, 3.591, 15.065], [5.974, 6.041, 14.971], [2.046, 1.366, 14.73], [0.407, 1.334, 15.7], [7.687, 6.609, 14.5], [1.367, 0.215, 12.506], [3.056, -0.045, 15.183], [9.855, 4.671, 13.439], [10.304, 6.554, 13.465], [4.535, 5.946, 17.511], [5.061, 3.098, 14.745], [0.975, 4.419, 19.552], [2.318, 4.789, 17.086], [8.102, 4.77, 14.134], [4.428, 9.481, 15.951], [0.667, 7.497, 14.715]]}, "run_times": ["melt and quench of 2 cells with the learned potential PET-MAD, 64 runs (167 atoms): 2,090 to 6,713 s each on 4 vCPUs (AMD EPYC, Intel Xeon).", "r²SCAN relaxation, 127 runs (167 atoms): 114 to 1,337 s each on 16 vCPUs (AMD EPYC, Intel Xeon).", "HSE06 single point, 4 runs (167 atoms): 432 to 1,443 s each on 16 vCPUs (AMD EPYC, Intel Xeon)."]}